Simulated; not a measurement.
{"formula": "Sr6Y2Al4O15", "space_group": "C2", "property": "point defect", "of": {"defect": "Al vacancy", "site": ["Al", "4c", 0.1907, 0.0522, 0.7561]}, "method": {"name": "HSE06 supercell at one k-point, with the atoms held where r²SCAN left them after a search in PBEsol, and corrected for its size", "program": "VASP 6.6.1, with our DFT code for the band gap and the permittivities, and pydefect 0.10.1 for the correction"}, "notes": ["Only the nearest neighbours are listed, so longer bonds may be left out.", "The remaining notes are on the crystal's structure and ground state.", "The gap in r²SCAN is typically 20 to 30% too narrow, by our tests."], "caution": "Some of these results are doubtful; see the notes after them.", "structure": {"cell": {"a": 17.579, "b": 5.732, "c": 7.698, "beta": 90.75}, "sites": [["Sr", "2a", 0, 0, 0], ["Sr", "2b", 0, 0.9354, 0.5], ["Sr", "4c", 0.1591, 0.5645, 0.9672], ["Sr", "4c", 0.1733, 0.5452, 0.5043], ["Y", "4c", 0.157, 0.0405, 0.2463], ["Al", "4c", 0.013, 0.5006, 0.2267], ["Al", "4c", 0.1907, 0.0522, 0.7561], ["O", "2a", 0, 0.5041, 0], ["O", "4c", 0.0432, 0.216, 0.272], ["O", "4c", 0.0706, 0.6139, 0.6918], ["O", "4c", 0.0883, 0.7041, 0.2589], ["O", "4c", 0.1371, 0.0327, 0.9482], ["O", "4c", 0.1591, 0.0401, 0.5372], ["O", "4c", 0.2399, 0.3199, 0.7668], ["O", "4c", 0.2394, 0.3292, 0.227]], "relaxed_in": "r²SCAN", "starting_structure": "a calculated one from the Materials Project"}, "values": {"stable_charges": null, "transition_levels": null}, "ground_state": {"method": "r²SCAN", "program": "our DFT code", "energy_above_hull_meV_per_atom": 0, "magnetic_order": "none"}, "notes_on_the_results": {"notes": ["Charges from +3 to −3 were calculated, in a supercell of 81 atoms whose images lie 9.6 Å apart. There, at one mean-value k-point, away from Γ, VASP relaxed 62 defect structures with PBEsol, and then, with r²SCAN, the best at each charge that the defect held. A relaxation stops, often at its first step in the second functional, once it is predicted to gain under 4 meV more in the first or 8 meV in the second, and that gain is counted. One that runs out of steps may have up to 50 meV left. The size correction (after Kumagai and Oba) uses a static permittivity of 12 to 21 by axis. Of two sites it is on the one that is lowest at a charge of −3, by 0.04 eV in PBEsol. Its other charges were started only there, and on another site its levels may differ.", "The defect's levels aren't settled, since at a charge of −1 a run didn't finish or didn't settle. The study goes on without counting those runs of the defect, so none of the numbers below is settled.", "VASP then ran HSE06 on seven of the defect's structures and on the perfect cell, with the atoms held. Those are the states that were stable in r²SCAN or might become so, and the hybrid hasn't tested any other charge. The valence-band top is the perfect cell's highest level, moved by r²SCAN's step from its k-point to the true top, and the gap of 5.7 eV is HSE06's by our DFT code.", "As the Fermi level rises through the gap, the defect's charge goes from +3 to +1, then −1, then −3. (+3/+1) lies 0.85 eV above the valence-band top and 4.87 eV below the conduction-band bottom. It takes more than one electron at once, but there the charge +2 lies 0.03 eV higher, so near that a negative U isn't shown. (+1/−1) lies 1.86 eV above the valence-band top and 3.87 eV below the conduction-band bottom. It takes more than one electron at once (negative U), and there the charge 0 lies 0.29 eV higher. (−1/−3) lies 2.04 eV above the valence-band top and 3.69 eV below the conduction-band bottom. It takes more than one electron at once (negative U), and there the charge −2 lies 0.11 eV higher.", "Counting from the valence-band top, the study from r²SCAN's energies, in the same gap, has (+3/+2) at 0.85 eV; (+2/+1) at 1.10 eV; (+1/−1) at 1.83 eV; (−1/−2) at 1.89 eV; (−2/−3) at 2.04 eV.", "At a charge of −3, its 4 nearest O (at first 1.77 Å away) move by 0.1 to 0.4 Å outwards. At a charge of −1, one O atom nearby moves 2.4 Å, into the empty site, and then has 1 O at 1.47 Å. At a charge of +1, one O atom nearby moves 1.5 Å towards the site, and then has 2 O at 1.46 Å. At a charge of +3, one O atom nearby moves 1.6 Å, and then has 1 O at 1.35 Å, while one other O atom moves 0.9 Å, and 4 atoms have between them formed 2 O–O bonds of 1.35 Å.", "At a charge of +2, HSE06 leaves a force of 1.3 eV/Å, net of any in the perfect cell, on an atom of a localised state that misses being stable by 0.03 eV, so that state might gain up to some tenths of an eV by relaxing.", "At a charge of −1 and −3 at least one starting structure didn't settle, or rearranged the whole cell, and is left out. At a charge of −1 or above, the vacancy's holes can bond the anions around it in many ways. So further starting structures brought those anions together, or moved one towards the empty site. The most promising new structures, if any, were also relaxed in r²SCAN, and count where it finds them clearly lower. A still lower one isn't ruled out."], "on_the_method": {"known_error": "This sort of defect wasn't checked systematically, but donors' levels deeper than 0.1 eV were 0.3 eV from measured ones on average, and anion vacancies' 0.5 eV."}}, "run_times": {"this_property": ["Our DFT code, r²SCAN single point (27 atoms, 24 k-points): 19 s on 4 vCPUs (AMD EPYC).", "Our DFT code, HSE06 single point with band energies (27 atoms, 15 k-points, bands at 3 k-points): 2.1 min on 16 vCPUs (AMD EPYC).", "Our DFT code, r²SCAN single point with band energies (27 atoms, 50 k-points, bands at 4 k-points): 12 s on 16 vCPUs (AMD EPYC).", "Our DFT code, r²SCAN DFPT Γ-point phonons, permittivity and Born charges with their ground state (27 atoms, 24 k-points, further k-points of its own for the field's response): 1.9 min on 16 vCPUs (AMD EPYC).", "pydefect, finite-size charge corrections, 71 runs: 2 to 4 s each on 4 vCPUs, summing to 2.8 min.", "Its runs, timed or not, include those on the perfect crystal, and the semilocal search for the defect's structures."]}}